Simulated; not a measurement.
{"formula": "MgHg2S3", "space_group": "Imm2", "property": "Raman spectrum", "method": {"name": "harmonic modes at Γ, from force constants by displacements in r²SCAN+rVV10, and Born charges and Raman tensors by perturbation theory in r²SCAN, with Placzek's formula for a powder's areas at 532 nm and 300 K, off resonance", "program": "The DFT code, with our own scripts for the modes, their symmetries and their areas", "known_error": "In our tests on 40 insulators, half of 110 measured Raman lines were met within 1.4%, and nine in ten within 7%; the line of largest area was the one that is measured strongest in 8 of 10 crystals (whose spectra we took from memory), and no efficiency was set against a measured one."}, "notes": ["Strongest means of largest area. Widths aren't calculated, and a narrow line may stand taller.", "Only a few kinds of bond are examined in naming a mode's motion, so it may also stretch others.", "The values leave out spin–orbit coupling.", "The remaining notes are on the crystal's structure and ground state.", "Without spin–orbit coupling, a narrow gap in r²SCAN+rVV10 of a compound of Sb, Te, Hg or Tl can be too wide as well as too narrow."], "caution": "Some of these results are doubtful; see the notes after them.", "structure": {"cell": {"a": 4.125, "b": 12.313, "c": 5.781}, "sites": [["Mg", "2a", 0, 0, 0], ["Hg", "4d", 0, 0.3348, 0.0057], ["S", "2b", 0, 0.5, 0.2739], ["S", "4d", 0, 0.161, 0.2455]], "relaxed_in": "r²SCAN+rVV10", "starting_structure": "a calculated one from the Alexandria database"}, "values": {"lines_allowed_by_symmetry": 15, "strongest_line_cm-1": 58, "strongest_line_percent_of_area": 47, "strongest_line_efficiency_1e-9_per_cm_per_sr": 2400, "total_efficiency_1e-9_per_cm_per_sr": 5300, "lines": [{"frequency_cm-1": 24, "symmetry": "A2", "area_percent_of_strongest": null, "kinetic_energy_and_motion": "Hg 94%"}, {"frequency_cm-1": 46, "symmetry": "A1", "area_percent_of_strongest": null, "kinetic_energy_and_motion": "Hg 89%"}, {"frequency_cm-1": 55, "symmetry": "B2", "area_percent_of_strongest": 56, "kinetic_energy_and_motion": "Hg 83%"}, {"frequency_cm-1": 58, "symmetry": "B1", "area_percent_of_strongest": 100, "kinetic_energy_and_motion": "S 48%, Mg 37%, Hg 15%"}, {"frequency_cm-1": 135, "symmetry": "B2", "area_percent_of_strongest": 24, "kinetic_energy_and_motion": "S 45%, Hg 35%, Mg 21%"}, {"frequency_cm-1": 146, "symmetry": "A1", "area_percent_of_strongest": 17, "kinetic_energy_and_motion": "S 52%, Hg 29%, Mg 19%"}, {"frequency_cm-1": 203, "symmetry": "B1", "area_percent_of_strongest": 1, "kinetic_energy_and_motion": "S 88%; stretches Hg–S"}, {"frequency_cm-1": 240, "symmetry": "B2", "area_percent_of_strongest": "<1", "kinetic_energy_and_motion": "S 80%, Mg 15%; stretches Hg–S"}, {"frequency_cm-1": 242, "symmetry": "A2", "area_percent_of_strongest": 2, "kinetic_energy_and_motion": "S 94%; stretches Hg–S"}, {"frequency_cm-1": 251, "symmetry": "A1", "area_percent_of_strongest": "<1", "kinetic_energy_and_motion": "S 75%, Mg 22%; stretches Hg–S"}, {"frequency_cm-1": 270, "symmetry": "B2", "area_percent_of_strongest": 2, "kinetic_energy_and_motion": "S 98%; stretches Hg–S"}, {"frequency_cm-1": 275, "symmetry": "A1", "area_percent_of_strongest": 6, "kinetic_energy_and_motion": "S 99%"}, {"frequency_cm-1": 340, "symmetry": "A1", "area_percent_of_strongest": 3, "kinetic_energy_and_motion": "Mg 51%, S 49%; stretches Mg–S"}, {"frequency_cm-1": 341, "symmetry": "B2", "area_percent_of_strongest": 2, "kinetic_energy_and_motion": "Mg 53%, S 47%; stretches Mg–S"}, {"frequency_cm-1": 356, "symmetry": "B1", "area_percent_of_strongest": "<1", "kinetic_energy_and_motion": "Mg 54%, S 46%; stretches Mg–S"}], "optical_modes_by_where_symmetry_allows_them": {"Raman": "2A2", "Raman and infrared": "5A1 + 3B1 + 5B2"}, "mean_electronic_permittivity": 6.53}, "ground_state": {"method": "r²SCAN+rVV10", "program": "dft", "energy_above_hull_meV_per_atom": 54, "magnetic_order": "none"}, "notes_on_the_results": {"notes": ["Its lines under 50 cm⁻¹ aren't counted among the strongest, in the shares or in the efficiencies. They lie close to the laser's own line, and their areas go nearly as the inverse square of an unsure frequency. As calculated, and in percent of the strongest line above 50 cm⁻¹, those areas are under 1 at 24 and 39 at 46 cm⁻¹.", "In the vibration at 58 cm⁻¹, with the largest move of an atom taken as 0.1 Å, the first-order changes of length include −0.02 to +0.02 Å for Hg–S (2.55 to 2.56 Å long).", "For the three strongest lines above 50 cm⁻¹, the sites with at least 15% of the kinetic energy are: S1 (46%), Mg (37%) and Hg (15%) in the B1 line at 58 cm⁻¹; Hg (83%) in the B2 line at 55 cm⁻¹; Hg (35%), S2 (34%) and Mg (21%) in the B2 line at 135 cm⁻¹. An element's sites are numbered in the structure's order.", "With a least direct gap of only 0.93 eV in r²SCAN+rVV10, the Raman strengths are rough, and in our test a gap of 1.2 eV gave ZnO the wrong strongest line. They grow fast as a gap narrows, so any error in the gap shows in them, and a laser of 2.33 eV that is near the real gap, or above it, gives other strengths, by resonance.", "Polar modes are given at their transverse frequencies, with only the Raman area that is scattered within about 15 cm⁻¹ of those. Their longitudinal and oblique waves scatter at other frequencies, up to 376 cm⁻¹, and are left out of the lines, the total and the shares.", "A separate calculation of its harmonic spectrum, by frozen waves, found no imaginary mode at its own wavevectors."]}, "run_times": {"this_property": ["r²SCAN+rVV10 finite-difference Γ-point phonons with their ground state (6 atoms, 144 k-points): 34 s on 16 vCPUs (AMD EPYC).", "r²SCAN DFPT permittivity and Born charges with their ground state (6 atoms, 144 k-points, 972-point k-mesh for the density and further k-points of its own for the field's response): 2.5 min on 4 vCPUs (Intel Xeon 6975P-C).", "r²SCAN DFPT Raman tensors and χ⁽²⁾ with their ground state (6 atoms, 72 k-points, 1,125-point k-mesh for the density and further k-points of its own for the field's response): 6.1 min on 16 vCPUs (AMD EPYC).", "Together these used 2.0 vCPU-hours."]}}